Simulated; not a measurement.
{"formula": "Mn4GaSiC2", "space_group": "P-6m2", "property": "magnetic moments under pressure", "method": {"name": "r²SCAN, from cells of slightly less and more volume with the shape and atoms relaxed, at 0 K", "program": "dft", "known_error": "In our tests of r²SCAN on three strongly magnetic metals, the net moment's fall with pressure was within 12% of the measured one in two of them, but three times too small in YFe₂, and in 29 crystals whose d ln m/d ln V was 1 or more, another meta-GGA found no magnetic order in half, and typically differed by a factor of two in the rest."}, "notes": ["r²SCAN can give V, Cr or Mn moments that are too large, or that the real metal lacks, and may then make it far too soft. In one test, on ten metals in which a third or more of the atoms were of those elements and had at least 1 μB, three bulk moduli were 24 to 43% below the measured ones, and the rest within 18%.", "The remaining notes are on the crystal's structure and ground state.", "r²SCAN can give a metal moments that are too large, or that the real one lacks, and can choose the wrong order."], "caution": "The crystal's structure or ground state is in some doubt; see the notes after the results.", "values": {"log_moment_slope_with_log_volume": 0.95, "hydrostatic_bulk_modulus_GPa": 177}, "structure": {"cell": {"a": 2.853, "c": 12.311}, "sites": [["Mn", "2g", 0, 0, 0.3455], ["Mn", "2h", "1/3", "2/3", 0.1679], ["Ga", "1a", 0, 0, 0], ["Si", "1d", "1/3", "2/3", 0.5], ["C", "2i", "2/3", "1/3", 0.2541]], "relaxed_in": "r²SCAN", "starting_structure": "a calculated one from the Open Quantum Materials Database"}, "ground_state": {"method": "r²SCAN", "program": "dft", "energy_above_hull_meV_per_atom": 82, "magnetic_order": "antiferromagnetic"}, "notes_on_the_results": {"notes": ["With 2% less and more volume (steps of 0.02 in ln V), and the shape and atoms relaxed, in the same magnetic order, the pressure changes by +3.78 and −3.29 GPa, which is a bulk modulus of 177 GPa. Each 1% of volume changes a by 0.35% and c by 0.31%.", "The integral of the spin density's size, which is 1.36 μB per atom, changes by −1.71% when squeezed and by +2.08% when stretched, so d ln m/d ln V is 0.95.", "The remaining notes are on the crystal's structure and ground state.", "Against the structure on which the magnetic orders were first compared, the lowest one's relaxation strains the crystal by up to 1.8%."]}, "run_times": {"this_property": ["r²SCAN relaxation in a fixed cell, 5 runs (8 atoms, 1,156 k-points, spin-polarised): from 13 s to 32 s (both of those: 3 steps) on 16 vCPUs, summing to 87 s."]}}